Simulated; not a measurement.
{"formula": "Na4SrSi3O9", "space_group": "R32", "property": "large polarons", "method": {"name": "r²SCAN, by Fröhlich's model and Feynman's solution of it, from the band masses, the Born charges and the vibrations at Γ", "program": "dft", "known_error": "In our tests on six simple semiconductors and halides, the electrons' coupling lay within 20% of the value that follows from measurements in five (listed by Devreese, arXiv:cond-mat/0004497) and was half of it in CuCl (whose measured phonon we took from memory), and holes, edges of d or f bands and compounds of Pb, Bi or Po weren't tested."}, "notes": ["Masses are in electron masses, at the polar phonons' energy from each band edge, and α is the Fröhlich coupling. The model leaves out short-range forces, which can trap a carrier whatever its α.", "Here k is in the reciprocal vectors of the cell that is given.", "The remaining notes are on the crystal's structure and ground state.", "The gap in r²SCAN is typically 20 to 30% too narrow, by our tests."], "caution": "Some of these results are doubtful; see the notes after them.", "structure": {"cell": {"a": 10.779, "c": 6.557}, "sites": [["Na", "3a", 0, 0, 0], ["Na", "9e", 0.4802, 0, 0.5], ["Sr", "3b", 0, 0, 0.5], ["Si", "9d", 0.5339, 0, 0], ["O", "9e", 0.7404, 0, 0.5], ["O", "18f", 0.0634, 0.2022, 0.2309]], "relaxed_in": "r²SCAN", "starting_structure": "a calculated one from the Materials Project"}, "values": {"electron_frohlich_coupling": null, "electron_polaron_binding_meV": null, "electron_polaron_mass_m_e": null, "hole_frohlich_coupling": null, "hole_polaron_binding_meV": null, "hole_polaron_mass_m_e": null, "mean_longitudinal_polar_phonon_meV": null}, "ground_state": {"method": "r²SCAN", "program": "dft", "energy_above_hull_meV_per_atom": 36, "magnetic_order": "none"}, "notes_on_the_results": {"notes": ["A vibration at Γ is imaginary, at 75i cm⁻¹, so the crystal would distort. That vibration's kinetic energy is 60% O and 36% Na.", "ε∞ is 2.51. What follows is for the undistorted crystal, and leaves out any vibration that stays imaginary with the long wave's own field. By the others, 1/ε∞ − 1/ε₀, as a mean over directions, is 0.358. The longitudinal polar modes that screen most lie between 7 and 139 meV. One mean stands for them only roughly. Of all this, only ε∞ counts as a value.", "Electrons, at Γ: the conductivity mass is 0.47, and α uses ⟨√m⟩² = 0.47. Summed over the polar modes, α is 5.65, and with a mean phonon of 33 meV the length √(ħ/2mω) is 15.7 Å. The polaron is bound by 206 meV, and its mass is 2.6. The polaron's binding and mass are unsure, since so strongly coupled a carrier may well trap itself and hop, which a large polaron's model doesn't describe. None of these numbers for the electrons counts as a value, since the crystal would distort.", "Holes, at a point near k = (0, 0, 0.67): the conductivity mass is 6.0, and α uses ⟨√m⟩² = 6.4. Summed over the polar modes, α is 20.80, and with a mean phonon of 33 meV the length √(ħ/2mω) is 4.3 Å. The polaron is bound by 1600 meV, and its mass is 27000. The polaron's binding and mass are unsure, since so strongly coupled a carrier may well trap itself and hop, which a large polaron's model doesn't describe. None of these numbers for the holes counts as a value, since the crystal would distort, and since in r²SCAN another valley at Γ, or a flat stretch of the band, lies within 0.05 eV of their edge, and the model leaves that out."]}, "run_times": {"this_property": ["r²SCAN DFPT Γ-point phonons, permittivity and Born charges with their ground state (17 atoms, 54 k-points, further k-points of its own for the field's response): 30 s on 16 vCPUs (AMD EPYC).", "r²SCAN single point with band energies, 2 runs (17 atoms, 54 k-points): 10 s (bands at 56 k-points) and 18 s (bands at 204 k-points) on 16 vCPUs (AMD EPYC).", "r²SCAN single point with band energies, 3 runs (17 atoms, 54 k-points): from 5 s (bands at 1 k-point) to 9 s (bands at 3 k-points) on 4 vCPUs (AMD EPYC), summing to 22 s.", "Together these used 17 vCPU-minutes."]}}